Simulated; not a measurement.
{"formula": "HoPO4", "space_group": "I4_1/amd", "property": "the optical frequencies, with the atoms that move in each", "method": {"name": "lattice dynamics at Γ, starting from the crystal as relaxed in BLYP", "program": "our DFT code", "run_in": "BLYP", "as_run": ["Our DFT code calculated the vibrations at Γ by perturbation theory in BLYP, for the relaxed crystal."], "in_general": "The harmonic frequencies at the zone centre of the primitive cell are calculated in the ground state's own method and magnetic order, for a metal or an insulator. They leave out the longitudinal shift, anharmonicity and the rest of the zone, so they can't show that a crystal is stable. Against 15 or more crystals' measurements, r²SCAN's and HSE06's highest frequency was typically 2 or 3% off, more if soft. Our DFT code gives the force constants, or VASP the forces on displaced atoms, from which our own scripts take them. The scripts impose the crystal's symmetry and the acoustic sum rule, and find the modes.", "caveats": ["Our PAW files hold the 4f electrons of Ho in the core, as those of a trivalent ion, so its 4f moments and levels are left out unless a method treats that shell by name."]}, "notes": ["Our DFT code calculated the vibrations at Γ by perturbation theory in BLYP, for the relaxed crystal."], "values": {"lowest_optical_vibration_at_Γ_in_cm⁻¹": 126, "highest_vibration_at_Γ_without_the_longitudinal_shift_in_cm⁻¹": 990}, "structure": {"origin_choice": 2, "cell": {"a": 6.996, "c": 6.091}, "sites": [["Ho", "4a", 0, 0.75, 0.125], ["P", "4b", 0, 0.25, 0.375], ["O", "16h", 0, 0.0763, 0.2144]], "relaxed_in": "BLYP", "starting_structure": "a measured one from the Crystallography Open Database"}, "notes_on_the_results": {"notes": ["Optical vibrations at Γ in cm⁻¹, each with the element that has the largest share of its kinetic energy: 126 (×2, 85% Ho), 130 (100% O), 132 (95% Ho), 179 (×2, 47% O), 181 (×2, 78% O), 227 (100% O), 247 (55% O), 270 (×2, 75% O), 291 (67% O), 315 (100% O), 316 (×2, 98% O), 400 (100% O), 465 (100% O), 494 (×2, 74% O), 531 (100% O), 549 (×2, 80% O), 602 (67% O), 625 (71% O), 920 (×2, 57% O), 920 (100% O), 935 (100% O), 951 (×2, 58% O), 989 (54% O), 990 (60% O). In a polar crystal these are the transverse frequencies.", "Each element's frequency in cm⁻¹, if one of its atoms moved in every primitive cell, all in step, with the other atoms held, as a root mean square over sites and directions: Ho 141, P 694 and O 560. The root mean square of all the frequencies at Γ, with the three acoustic ones as zero, is 541 cm⁻¹."]}, "run_times": {"this_calculation": ["Our DFT code, BLYP DFPT Γ-point phonons with their ground state (12 atoms, 4×4×4 k-mesh): 1.9 min on 4 vCPUs (Intel Xeon)."]}}